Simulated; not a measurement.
{"material": "amorphous Al₀.₈Si₀.₂O₀.₃₆N₀.₈₃ on 4H-SiC", "family": "amorphous insulators on GaN and silicon carbide", "design": {"channel": "4H-SiC", "host": "Al", "guest": "Si", "share": 0.2, "nitrogen": 0.7}, "what": "one periodic stack of amorphous Al₀.₈Si₀.₂O₀.₃₆N₀.₈₃ and 4H-SiC(0001), with two interfaces", "formula": "Al48C120H24N56O24Si132", "method": "Quenched from the melt with the learned potential PET-MAD, and partly relaxed in r²SCAN with the channel's inner planes held. The barriers use this stack's line-up, HSE06 edges for the channel, and dielectric-dependent PBE0 edges for the vibrating glass. The channel is two mirrored halves, whose backs are capped with hydrogen and face each other across a gap.", "check_against_measurements": {"summary": "Barriers for holes were compared with 18 photoemission values from three groups, mostly of simple oxides on GaN. A change of insulator within one group's values was 0.63 eV off, against 1.03 eV for predicting no change, but among the metal oxides alone it was hardly better than predicting no change. Barriers for electrons failed the same check (1.6 eV off, no better than no change), and oxynitrides, the interface's own dipole and the other properties are unchecked.", "properties": {"barrier for holes": {"bar": "missed, with an error in a change of 0.63 eV, where 0.5 was allowed and predicting no change gives 1.03", "least_change_taken_as_resolved": "0.65 eV"}}, "failed": {"barrier for electrons": "an error in a change of 1.63 eV, against a bar of 0.50 and 1.60 for predicting no change"}}, "known_limit": "Against 12 measured cases on GaN and SiC, ten of this method's conduction edges were within about 0.8 eV, as often high as low. MgO's was about 3 eV too low, and that of an oxide of Al and Ti 1.5 eV too high. So a change in the barrier for electrons between insulators was no better than predicting none.", "caveats": ["By our own rule, a cell is partly crystallised if its cations' strongest Bragg peak is over half a perfect crystal's. Glassy ones have 0.15 to 0.4 of it, and some lie between.", "The hybrid's gaps of these glasses can miss those of real films by about 2 eV either way. Silica's is 9.9 eV against a measured 8.9 (Afanas'ev and Stesmans, 2000), and MgO's barriers on GaN are 2.3 eV for holes and 0.1 for electrons, against a measured 1.2 and 2.8 (Supardan and colleagues, 2019)."], "quench_ps": 13.8, "partly_crystallised": false, "strongest_bragg_peak_of_the_cations": 0.318, "barriers_ev": {"electrons": 0.049, "holes": 1.379}, "r2scan_gap_at_one_k_point_ev": 2.564, "largest_force_left_ev_angstrom": 0.082, "structure_from_learned_potential": {"lattice_angstrom": [[9.228, 5.328, 0.0], [-9.228, 5.328, 0.0], [0.0, 0.0, 45.241]], "sites_fractional": [["Si", 0.003, 0.5023, 0.6031], ["Si", 0.1674, 0.8386, 0.6061], ["Si", 0.0077, 0.006, 0.6076], ["Si", 0.1759, 0.3399, 0.6053], ["Si", 0.3423, 0.6729, 0.6094], ["Si", 0.3412, 0.1708, 0.6058], ["Si", 0.5033, 0.5053, 0.6055], ["Si", 0.6772, 0.8406, 0.6083], ["Si", 0.5049, 0.0016, 0.6069], ["Si", 0.6767, 0.3399, 0.6061], ["Si", 0.8384, 0.6675, 0.6062], ["Si", 0.8382, 0.1702, 0.6056], ["C", 0.1732, 0.6709, 0.5932], ["C", 0.3396, 0.0034, 0.592], ["C", 0.1742, 0.1712, 0.5922], ["C", 0.3387, 0.5067, 0.5919], ["C", 0.5071, 0.837, 0.5934], ["C", 0.5073, 0.3391, 0.5923], ["C", 0.6707, 0.6712, 0.593], ["C", 0.8396, 0.0043, 0.5923], ["C", 0.6706, 0.1694, 0.5923], ["C", 0.8377, 0.5029, 0.5904], ["C", 0.0015, 0.8372, 0.5917], ["C", 0.0059, 0.3351, 0.5913], ["Si", 0.1685, 0.6679, 0.5508], ["Si", 0.3345, 0.0006, 0.5504], ["Si", 0.1677, 0.1669, 0.5504], ["Si", 0.3342, 0.5016, 0.5503], ["Si", 0.5011, 0.8337, 0.5511], ["Si", 0.5012, 0.3342, 0.5503], ["Si", 0.6672, 0.668, 0.5507], ["Si", 0.8341, 0.0002, 0.5506], ["Si", 0.6669, 0.1667, 0.5504], ["Si", 0.8336, 0.5005, 0.5495], ["Si", 0.0, 0.8342, 0.5505], ["Si", 0.0009, 0.3329, 0.5498], ["C", 0.1667, 0.5, 0.5363], ["C", 0.3333, 0.8333, 0.5363], ["C", 0.1667, 1.0, 0.5363], ["C", 0.3333, 0.3333, 0.5363], ["C", 0.5, 0.6667, 0.5363], ["C", 0.5, 0.1667, 0.5363], ["C", 0.6667, 0.5, 0.5363], ["C", 0.8333, 0.8333, 0.5363], ["C", 0.6667, 1.0, 0.5363], ["C", 0.8333, 0.3333, 0.5363], ["C", 0.0, 0.6667, 0.5363], ["C", 0.0, 0.1667, 0.5363], ["Si", 0.1667, 0.5, 0.4944], ["Si", 0.3333, 0.8333, 0.4944], ["Si", 0.1667, 1.0, 0.4944], ["Si", 0.3333, 0.3333, 0.4944], ["Si", 0.5, 0.6667, 0.4944], ["Si", 0.5, 0.1667, 0.4944], ["Si", 0.6667, 0.5, 0.4944], ["Si", 0.8333, 0.8333, 0.4944], ["Si", 0.6667, 1.0, 0.4944], ["Si", 0.8333, 0.3333, 0.4944], ["Si", 0.0, 0.6667, 0.4944], ["Si", 0.0, 0.1667, 0.4944], ["C", 0.1667, 0.6667, 0.4805], ["C", 0.3333, 0.0, 0.4805], ["C", 0.1667, 0.1667, 0.4805], ["C", 0.3333, 0.5, 0.4805], ["C", 0.5, 0.8333, 0.4805], ["C", 0.5, 0.3333, 0.4805], ["C", 0.6667, 0.6667, 0.4805], ["C", 0.8333, 0.0, 0.4805], ["C", 0.6667, 0.1667, 0.4805], ["C", 0.8333, 0.5, 0.4805], ["C", 0.0, 0.8333, 0.4805], ["C", 0.0, 0.3333, 0.4805], ["Si", 0.1667, 0.6667, 0.4388], ["Si", 0.3333, 0.0, 0.4388], ["Si", 0.1667, 0.1667, 0.4388], ["Si", 0.3333, 0.5, 0.4388], ["Si", 0.5, 0.8333, 0.4388], ["Si", 0.5, 0.3333, 0.4388], ["Si", 0.6667, 0.6667, 0.4388], ["Si", 0.8333, 0.0, 0.4388], ["Si", 0.6667, 0.1667, 0.4388], ["Si", 0.8333, 0.5, 0.4388], ["Si", 0.0, 0.8333, 0.4388], ["Si", 0.0, 0.3333, 0.4388], ["C", 1.0, 0.5, 0.425], ["C", 0.1667, 0.8333, 0.425], ["C", 0.0, 0.0, 0.425], ["C", 0.1667, 0.3333, 0.425], ["C", 0.3333, 0.6667, 0.425], ["C", 0.3333, 0.1667, 0.425], ["C", 0.5, 0.5, 0.425], ["C", 0.6667, 0.8333, 0.425], ["C", 0.5, 1.0, 0.425], ["C", 0.6667, 0.3333, 0.425], ["C", 0.8333, 0.6667, 0.425], ["C", 0.8333, 0.1667, 0.425], ["Si", 1.0, 0.5, 0.3831], ["Si", 0.1667, 0.8333, 0.3831], ["Si", 0.0, 0.0, 0.3831], ["Si", 0.1667, 0.3333, 0.3831], ["Si", 0.3333, 0.6667, 0.3831], ["Si", 0.3333, 0.1667, 0.3831], ["Si", 0.5, 0.5, 0.3831], ["Si", 0.6667, 0.8333, 0.3831], ["Si", 0.5, 1.0, 0.3831], ["Si", 0.6667, 0.3333, 0.3831], ["Si", 0.8333, 0.6667, 0.3831], ["Si", 0.8333, 0.1667, 0.3831], ["C", 0.1667, 0.6667, 0.3692], ["C", 0.3333, 0.0, 0.3692], ["C", 0.1667, 0.1667, 0.3692], ["C", 0.3333, 0.5, 0.3692], ["C", 0.5, 0.8333, 0.3692], ["C", 0.5, 0.3333, 0.3692], ["C", 0.6667, 0.6667, 0.3692], ["C", 0.8333, 0.0, 0.3692], ["C", 0.6667, 0.1667, 0.3692], ["C", 0.8333, 0.5, 0.3692], ["C", 0.0, 0.8333, 0.3692], ["C", 0.0, 0.3333, 0.3692], ["H", 0.1667, 0.6667, 0.3455], ["H", 0.3333, 0.0, 0.3455], ["H", 0.1667, 0.1667, 0.3455], ["H", 0.3333, 0.5, 0.3455], ["H", 0.5, 0.8333, 0.3455], ["H", 0.5, 0.3333, 0.3455], ["H", 0.6667, 0.6667, 0.3455], ["H", 0.8333, 0.0, 0.3455], ["H", 0.6667, 0.1667, 0.3455], ["H", 0.8333, 0.5, 0.3455], ["H", 0.0, 0.8333, 0.3455], ["H", 0.0, 0.3333, 0.3455], ["Si", 0.9988, 0.5069, 0.9998], ["Si", 0.1632, 0.8337, 0.0004], ["Si", 0.997, 0.0032, 0.9998], ["Si", 0.1633, 0.3363, 0.9998], ["Si", 0.3317, 0.67, 0.9999], ["Si", 0.3273, 0.1693, 0.0009], ["Si", 0.4978, 0.5046, 0.9987], ["Si", 0.6642, 0.8402, 0.9984], ["Si", 0.4978, 0.0041, 0.0009], ["Si", 0.6627, 0.3353, 0.0009], ["Si", 0.8315, 0.6679, 0.9995], ["Si", 0.8381, 0.179, 0.9988], ["C", 0.1659, 0.6704, 0.0145], ["C", 0.33, 0.0022, 0.014], ["C", 0.1628, 0.1688, 0.0146], ["C", 0.333, 0.5037, 0.0136], ["C", 0.4994, 0.8373, 0.014], ["C", 0.497, 0.3361, 0.0141], ["C", 0.6664, 0.6724, 0.0119], ["C", 0.8309, 0.0049, 0.0128], ["C", 0.6658, 0.1705, 0.0138], ["C", 0.829, 0.5021, 0.0139], ["C", 0.9962, 0.8336, 0.0136], ["C", 0.0003, 0.3407, 0.0143], ["Si", 0.1667, 0.6671, 0.0557], ["Si", 0.3326, 0.0001, 0.0558], ["Si", 0.166, 0.1671, 0.0558], ["Si", 0.3333, 0.5005, 0.0552], ["Si", 0.5002, 0.834, 0.0556], ["Si", 0.4992, 0.3338, 0.0557], ["Si", 0.6667, 0.668, 0.0549], ["Si", 0.8328, 0.0009, 0.055], ["Si", 0.6668, 0.1674, 0.0556], ["Si", 0.8326, 0.5002, 0.0557], ["Si", 0.9991, 0.8329, 0.0555], ["Si", 0.0002, 0.3345, 0.0555], ["C", 0.1667, 0.5, 0.0694], ["C", 0.3333, 0.8333, 0.0694], ["C", 0.1667, 1.0, 0.0694], ["C", 0.3333, 0.3333, 0.0694], ["C", 0.5, 0.6667, 0.0694], ["C", 0.5, 0.1667, 0.0694], ["C", 0.6667, 0.5, 0.0694], ["C", 0.8333, 0.8333, 0.0694], ["C", 0.6667, 1.0, 0.0694], ["C", 0.8333, 0.3333, 0.0694], ["C", 0.0, 0.6667, 0.0694], ["C", 0.0, 0.1667, 0.0694], ["Si", 0.1667, 0.5, 0.1113], ["Si", 0.3333, 0.8333, 0.1113], ["Si", 0.1667, 1.0, 0.1113], ["Si", 0.3333, 0.3333, 0.1113], ["Si", 0.5, 0.6667, 0.1113], ["Si", 0.5, 0.1667, 0.1113], ["Si", 0.6667, 0.5, 0.1113], ["Si", 0.8333, 0.8333, 0.1113], ["Si", 0.6667, 1.0, 0.1113], ["Si", 0.8333, 0.3333, 0.1113], ["Si", 0.0, 0.6667, 0.1113], ["Si", 0.0, 0.1667, 0.1113], ["C", 0.1667, 0.6667, 0.1253], ["C", 0.3333, 0.0, 0.1253], ["C", 0.1667, 0.1667, 0.1253], ["C", 0.3333, 0.5, 0.1253], ["C", 0.5, 0.8333, 0.1253], ["C", 0.5, 0.3333, 0.1253], ["C", 0.6667, 0.6667, 0.1253], ["C", 0.8333, 0.0, 0.1253], ["C", 0.6667, 0.1667, 0.1253], ["C", 0.8333, 0.5, 0.1253], ["C", 0.0, 0.8333, 0.1253], ["C", 0.0, 0.3333, 0.1253], ["Si", 0.1667, 0.6667, 0.167], ["Si", 0.3333, 0.0, 0.167], ["Si", 0.1667, 0.1667, 0.167], ["Si", 0.3333, 0.5, 0.167], ["Si", 0.5, 0.8333, 0.167], ["Si", 0.5, 0.3333, 0.167], ["Si", 0.6667, 0.6667, 0.167], ["Si", 0.8333, 0.0, 0.167], ["Si", 0.6667, 0.1667, 0.167], ["Si", 0.8333, 0.5, 0.167], ["Si", 0.0, 0.8333, 0.167], ["Si", 0.0, 0.3333, 0.167], ["C", 1.0, 0.5, 0.1808], ["C", 0.1667, 0.8333, 0.1808], ["C", 0.0, 0.0, 0.1808], ["C", 0.1667, 0.3333, 0.1808], ["C", 0.3333, 0.6667, 0.1808], ["C", 0.3333, 0.1667, 0.1808], ["C", 0.5, 0.5, 0.1808], ["C", 0.6667, 0.8333, 0.1808], ["C", 0.5, 1.0, 0.1808], ["C", 0.6667, 0.3333, 0.1808], ["C", 0.8333, 0.6667, 0.1808], ["C", 0.8333, 0.1667, 0.1808], ["Si", 1.0, 0.5, 0.2226], ["Si", 0.1667, 0.8333, 0.2226], ["Si", 0.0, 0.0, 0.2226], ["Si", 0.1667, 0.3333, 0.2226], ["Si", 0.3333, 0.6667, 0.2226], ["Si", 0.3333, 0.1667, 0.2226], ["Si", 0.5, 0.5, 0.2226], ["Si", 0.6667, 0.8333, 0.2226], ["Si", 0.5, 1.0, 0.2226], ["Si", 0.6667, 0.3333, 0.2226], ["Si", 0.8333, 0.6667, 0.2226], ["Si", 0.8333, 0.1667, 0.2226], ["C", 0.1667, 0.6667, 0.2366], ["C", 0.3333, 0.0, 0.2366], ["C", 0.1667, 0.1667, 0.2366], ["C", 0.3333, 0.5, 0.2366], ["C", 0.5, 0.8333, 0.2366], ["C", 0.5, 0.3333, 0.2366], ["C", 0.6667, 0.6667, 0.2366], ["C", 0.8333, 0.0, 0.2366], ["C", 0.6667, 0.1667, 0.2366], ["C", 0.8333, 0.5, 0.2366], ["C", 0.0, 0.8333, 0.2366], ["C", 0.0, 0.3333, 0.2366], ["H", 0.1667, 0.6667, 0.2602], ["H", 0.3333, 0.0, 0.2602], ["H", 0.1667, 0.1667, 0.2602], ["H", 0.3333, 0.5, 0.2602], ["H", 0.5, 0.8333, 0.2602], ["H", 0.5, 0.3333, 0.2602], ["H", 0.6667, 0.6667, 0.2602], ["H", 0.8333, 0.0, 0.2602], ["H", 0.6667, 0.1667, 0.2602], ["H", 0.8333, 0.5, 0.2602], ["H", 0.0, 0.8333, 0.2602], ["H", 0.0, 0.3333, 0.2602], ["Al", 0.3836, 0.963, 0.7878], ["N", 0.1625, 0.3382, 0.9623], ["N", 0.105, 0.0485, 0.8072], ["N", 0.3073, 0.3233, 0.9073], ["N", 0.5359, 0.3757, 0.6964], ["N", 0.0131, 0.0283, 0.6454], ["N", 0.2645, 0.7529, 0.7953], ["Al", 0.2079, 0.903, 0.7345], ["N", 0.9404, 0.623, 0.8264], ["N", 0.5003, 0.7055, 0.7677], ["Al", 0.6239, 0.803, 0.9209], ["N", 0.6463, 0.9847, 0.91], ["Al", 0.1223, 0.2926, 0.8997], ["Si", 0.8632, 0.7289, 0.8324], ["O", 0.0745, 0.6495, 0.6788], ["N", 0.8399, 0.1811, 0.6448], ["Al", 0.7636, 0.0919, 0.8768], ["O", 0.7173, 0.2554, 0.8057], ["N", 0.4733, 0.6626, 0.8932], ["O", 0.3915, 0.9767, 0.7493], ["N", 0.1815, 0.2092, 0.6999], ["Al", 0.0144, 0.228, 0.7149], ["Al", 0.0131, 0.3479, 0.6571], ["Al", 0.6727, 0.3413, 0.7136], ["N", 0.6976, 0.858, 0.6476], ["Al", 0.7211, 0.1123, 0.7853], ["Al", 0.6581, 0.4988, 0.9454], ["N", 0.9854, 0.4703, 0.7796], ["Al", 0.674, 0.6932, 0.7721], ["Si", 0.4437, 0.7665, 0.7954], ["Al", 0.33, 0.8334, 0.9473], ["N", 0.1241, 0.4703, 0.9086], ["N", 0.7851, 0.8101, 0.9065], ["N", 0.3214, 0.168, 0.9617], ["N", 0.9575, 0.1327, 0.8888], ["N", 0.6164, 0.1281, 0.8654], ["O", 0.4121, 0.4604, 0.851], ["Al", 0.3018, 0.1552, 0.894], ["Al", 0.7958, 0.6594, 0.8889], ["Al", 0.3419, 0.5092, 0.6633], ["Si", 0.561, 0.3951, 0.7626], ["Al", 0.1497, 0.9958, 0.947], ["Al", 0.5683, 0.4723, 0.8318], ["Al", 0.5194, 0.8368, 0.6647], ["N", 0.4983, 0.0115, 0.9618], ["O", 0.004, 0.994, 0.9643], ["Si", 0.1119, 0.6391, 0.7666], ["N", 0.3326, 0.817, 0.907], ["Al", 0.8032, 0.7668, 0.6663], ["Si", 0.2999, 0.6536, 0.8941], ["Al", 0.4692, 0.4803, 0.8901], ["Al", 0.8718, 0.5255, 0.6635], ["N", 0.1236, 0.0125, 0.7471], ["Al", 0.1995, 0.1699, 0.7722], ["N", 0.1191, 0.2834, 0.751], ["N", 0.2054, 0.6448, 0.7357], ["O", 0.4719, 0.1569, 0.9088], ["N", 0.1818, 0.3499, 0.6443], ["Si", 0.1069, 0.8138, 0.6764], ["Al", 0.5405, 0.0186, 0.7242], ["Al", 0.6719, 0.1743, 0.6594], ["Al", 0.8573, 0.0329, 0.6612], ["O", 0.6583, 0.8597, 0.9613], ["N", 0.0258, 0.7373, 0.7556], ["N", 0.1762, 0.8674, 0.6422], ["O", 0.981, 0.4771, 0.6391], ["N", 0.9983, 0.6697, 0.8995], ["Al", 0.0023, 0.6667, 0.9439], ["N", 0.0174, 0.3717, 0.6956], ["Al", 0.3944, 0.6801, 0.7301], ["N", 0.5007, 0.4986, 0.9608], ["O", 0.277, 0.1636, 0.857], ["Si", 0.2802, 0.3369, 0.7279], ["Al", 0.9094, 0.0051, 0.8175], ["N", 0.1868, 0.5989, 0.8603], ["Al", 0.1854, 0.1845, 0.6594], ["O", 0.8951, 0.1438, 0.7966], ["N", 0.7689, 0.9482, 0.8522], ["Al", 0.2926, 0.5205, 0.8368], ["Al", 0.9841, 0.8787, 0.7724], ["Al", 0.3242, 0.3455, 0.9483], ["O", 0.6423, 0.3326, 0.9628], ["N", 0.6821, 0.3423, 0.6451], ["N", 0.211, 0.8868, 0.8506], ["N", 0.5097, 0.0025, 0.6467], ["O", 0.6314, 0.1665, 0.6984], ["O", 0.8291, 0.6464, 0.9611], ["Al", 0.4909, 0.9963, 0.8937], ["Al", 0.0455, 0.5383, 0.7098], ["O", 0.6259, 0.2926, 0.7511], ["Al", 0.1465, 0.7128, 0.8311], ["N", 0.3672, 0.6756, 0.6473], ["O", 0.8093, 0.8378, 0.7473], ["O", 0.4574, 0.705, 0.8288], ["N", 0.1612, 0.834, 0.9612], ["Al", 0.0174, 0.3677, 0.9489], ["N", 0.8827, 0.0402, 0.7026], ["N", 0.9576, 0.8529, 0.8624], ["Si", 0.8865, 0.9467, 0.8814], ["O", 0.3385, 0.6913, 0.9643], ["O", 0.5877, 0.3404, 0.8502], ["N", 0.8371, 0.6523, 0.643], ["O", 0.1852, 0.403, 0.8109], ["N", 0.2558, 0.9412, 0.6959], ["O", 0.6941, 0.0525, 0.7482], ["N", 0.3826, 0.5127, 0.7088], ["Al", 0.7256, 0.9213, 0.7256], ["N", 0.6515, 0.5587, 0.7422], ["O", 0.6678, 0.6856, 0.6933], ["O", 0.859, 0.3849, 0.8825], ["Si", 0.2368, 0.0459, 0.8309], ["N", 0.697, 0.641, 0.8512], ["N", 0.3509, 0.1807, 0.645], ["N", 0.9615, 0.8182, 0.6943], ["O", 0.5446, 0.9523, 0.7986], ["Al", 0.0526, 0.3402, 0.7838], ["Si", 0.5603, 0.5331, 0.709], ["Al", 0.6651, 0.3214, 0.8831], ["N", 0.8324, 0.8107, 0.8018], ["Al", 0.565, 0.1849, 0.8307], ["Al", 0.0474, 0.0084, 0.7096], ["Al", 0.5189, 0.348, 0.6577], ["O", 0.4865, 0.4882, 0.643], ["N", 0.9968, 0.515, 0.9624], ["Al", 0.4858, 0.1696, 0.9485], ["Al", 0.8268, 0.4601, 0.8001], ["Si", 0.0226, 0.5216, 0.8856], ["N", 0.8435, 0.197, 0.9613], ["Si", 0.1016, 0.8531, 0.8814], ["Al", 0.6101, 0.7561, 0.8558], ["N", 0.6435, 0.4794, 0.7955], ["N", 0.3913, 0.1006, 0.8106], ["N", 0.8469, 0.5039, 0.7062], ["N", 0.1566, 0.984, 0.9075], ["Al", 0.8612, 0.669, 0.7247], ["N", 0.3776, 0.3185, 0.757], ["Al", 0.3425, 0.0088, 0.6596], ["N", 0.5326, 0.8521, 0.7077], ["N", 0.6471, 0.477, 0.9046], ["Al", 0.6854, 0.0401, 0.9481]]}, "structure_after_r2scan": {"lattice_angstrom": [[9.228, 5.328, 0.0], [-9.228, 5.328, 0.0], [0.0, 0.0, 45.241]], "sites_fractional": [["Si", 0.0012, 0.4992, 0.6031], ["Si", 0.1649, 0.8346, 0.606], ["Si", 0.0053, 0.0027, 0.6072], ["Si", 0.1739, 0.3367, 0.6051], ["Si", 0.3402, 0.6689, 0.609], ["Si", 0.3384, 0.1669, 0.6056], ["Si", 0.5012, 0.5016, 0.6052], ["Si", 0.675, 0.8366, 0.608], ["Si", 0.502, 0.9974, 0.6066], ["Si", 0.6747, 0.3364, 0.6058], ["Si", 0.8362, 0.6639, 0.606], ["Si", 0.8357, 0.1667, 0.6052], ["C", 0.171, 0.6677, 0.5932], ["C", 0.3372, 0.0001, 0.592], ["C", 0.1723, 0.1684, 0.5921], ["C", 0.337, 0.5032, 0.5918], ["C", 0.5054, 0.8339, 0.5933], ["C", 0.5053, 0.3357, 0.5924], ["C", 0.6687, 0.6678, 0.593], ["C", 0.8374, 0.0011, 0.5922], ["C", 0.6683, 0.1663, 0.5923], ["C", 0.8363, 0.4999, 0.5904], ["C", 0.9995, 0.834, 0.5917], ["C", 0.0041, 0.3324, 0.5914], ["Si", 0.168, 0.6672, 0.5508], ["Si", 0.3341, 0.0001, 0.5503], ["Si", 0.1675, 0.1665, 0.5503], ["Si", 0.3339, 0.5011, 0.5502], ["Si", 0.501, 0.8332, 0.5509], ["Si", 0.501, 0.3337, 0.5502], ["Si", 0.6669, 0.6674, 0.5507], ["Si", 0.8337, 0.9997, 0.5504], ["Si", 0.6666, 0.1662, 0.5503], ["Si", 0.8334, 0.5001, 0.5495], ["Si", 0.9996, 0.8336, 0.5504], ["Si", 0.0007, 0.3326, 0.5498], ["C", 0.1667, 0.5, 0.5363], ["C", 0.3333, 0.8333, 0.5363], ["C", 0.1667, 1.0, 0.5363], ["C", 0.3333, 0.3333, 0.5363], ["C", 0.5, 0.6667, 0.5363], ["C", 0.5, 0.1667, 0.5363], ["C", 0.6667, 0.5, 0.5363], ["C", 0.8333, 0.8333, 0.5363], ["C", 0.6667, 1.0, 0.5363], ["C", 0.8333, 0.3333, 0.5363], ["C", 0.0, 0.6667, 0.5363], ["C", 0.0, 0.1667, 0.5363], ["Si", 0.1667, 0.5, 0.4944], ["Si", 0.3333, 0.8333, 0.4944], ["Si", 0.1667, 1.0, 0.4944], ["Si", 0.3333, 0.3333, 0.4944], ["Si", 0.5, 0.6667, 0.4944], ["Si", 0.5, 0.1667, 0.4944], ["Si", 0.6667, 0.5, 0.4944], ["Si", 0.8333, 0.8333, 0.4944], ["Si", 0.6667, 1.0, 0.4944], ["Si", 0.8333, 0.3333, 0.4944], ["Si", 0.0, 0.6667, 0.4944], ["Si", 0.0, 0.1667, 0.4944], ["C", 0.1667, 0.6667, 0.4805], ["C", 0.3333, 0.0, 0.4805], ["C", 0.1667, 0.1667, 0.4805], ["C", 0.3333, 0.5, 0.4805], ["C", 0.5, 0.8333, 0.4805], ["C", 0.5, 0.3333, 0.4805], ["C", 0.6667, 0.6667, 0.4805], ["C", 0.8333, 0.0, 0.4805], ["C", 0.6667, 0.1667, 0.4805], ["C", 0.8333, 0.5, 0.4805], ["C", 0.0, 0.8333, 0.4805], ["C", 0.0, 0.3333, 0.4805], ["Si", 0.1667, 0.6667, 0.4388], ["Si", 0.3333, 0.0, 0.4388], ["Si", 0.1667, 0.1667, 0.4388], ["Si", 0.3333, 0.5, 0.4388], ["Si", 0.5, 0.8333, 0.4388], ["Si", 0.5, 0.3333, 0.4388], ["Si", 0.6667, 0.6667, 0.4388], ["Si", 0.8333, 0.0, 0.4388], ["Si", 0.6667, 0.1667, 0.4388], ["Si", 0.8333, 0.5, 0.4388], ["Si", 0.0, 0.8333, 0.4388], ["Si", 0.0, 0.3333, 0.4388], ["C", 1.0, 0.5, 0.425], ["C", 0.1667, 0.8333, 0.425], ["C", 0.0, 0.0, 0.425], ["C", 0.1667, 0.3333, 0.425], ["C", 0.3333, 0.6667, 0.425], ["C", 0.3333, 0.1667, 0.425], ["C", 0.5, 0.5, 0.425], ["C", 0.6667, 0.8333, 0.425], ["C", 0.5, 1.0, 0.425], ["C", 0.6667, 0.3333, 0.425], ["C", 0.8333, 0.6667, 0.425], ["C", 0.8333, 0.1667, 0.425], ["Si", 1.0, 0.5, 0.3831], ["Si", 0.1667, 0.8333, 0.3831], ["Si", 0.0, 0.0, 0.3831], ["Si", 0.1667, 0.3333, 0.3831], ["Si", 0.3333, 0.6667, 0.3831], ["Si", 0.3333, 0.1667, 0.3831], ["Si", 0.5, 0.5, 0.3831], ["Si", 0.6667, 0.8333, 0.3831], ["Si", 0.5, 1.0, 0.3831], ["Si", 0.6667, 0.3333, 0.3831], ["Si", 0.8333, 0.6667, 0.3831], ["Si", 0.8333, 0.1667, 0.3831], ["C", 0.1667, 0.6667, 0.3692], ["C", 0.3333, 0.0, 0.3692], ["C", 0.1667, 0.1667, 0.3692], ["C", 0.3333, 0.5, 0.3692], ["C", 0.5, 0.8333, 0.3692], ["C", 0.5, 0.3333, 0.3692], ["C", 0.6667, 0.6667, 0.3692], ["C", 0.8333, 0.0, 0.3692], ["C", 0.6667, 0.1667, 0.3692], ["C", 0.8333, 0.5, 0.3692], ["C", 0.0, 0.8333, 0.3692], ["C", 0.0, 0.3333, 0.3692], ["H", 0.1667, 0.6667, 0.3455], ["H", 0.3333, 0.0, 0.3455], ["H", 0.1667, 0.1667, 0.3455], ["H", 0.3333, 0.5, 0.3455], ["H", 0.5, 0.8333, 0.3455], ["H", 0.5, 0.3333, 0.3455], ["H", 0.6667, 0.6667, 0.3455], ["H", 0.8333, 0.0, 0.3455], ["H", 0.6667, 0.1667, 0.3455], ["H", 0.8333, 0.5, 0.3455], ["H", 0.0, 0.8333, 0.3455], ["H", 0.0, 0.3333, 0.3455], ["Si", 0.9971, 0.5025, 0.9996], ["Si", 0.1613, 0.8292, 0.0004], ["Si", 0.9955, 0.9987, 0.9996], ["Si", 0.1619, 0.3319, 0.9997], ["Si", 0.3303, 0.6658, 1.0], ["Si", 0.3255, 0.1646, 0.0008], ["Si", 0.4959, 0.5002, 0.9984], ["Si", 0.6628, 0.8355, 0.9986], ["Si", 0.496, 0.9993, 0.0008], ["Si", 0.6612, 0.3311, 0.0009], ["Si", 0.8295, 0.6636, 0.9995], ["Si", 0.8359, 0.1738, 0.9984], ["C", 0.1643, 0.6663, 0.0144], ["C", 0.3286, 0.9983, 0.0139], ["C", 0.1614, 0.165, 0.0144], ["C", 0.3313, 0.4998, 0.0134], ["C", 0.498, 0.8334, 0.0139], ["C", 0.4955, 0.3324, 0.0139], ["C", 0.6646, 0.6682, 0.0117], ["C", 0.8298, 0.0011, 0.0126], ["C", 0.6643, 0.1665, 0.0135], ["C", 0.8276, 0.4983, 0.0137], ["C", 0.9946, 0.8298, 0.0135], ["C", 0.9984, 0.3362, 0.014], ["Si", 0.1663, 0.6664, 0.0557], ["Si", 0.3324, 0.9995, 0.0558], ["Si", 0.1658, 0.1665, 0.0557], ["Si", 0.333, 0.4999, 0.0552], ["Si", 0.5, 0.8335, 0.0556], ["Si", 0.4988, 0.3331, 0.0556], ["Si", 0.6664, 0.6672, 0.0549], ["Si", 0.8327, 0.0004, 0.055], ["Si", 0.6665, 0.1667, 0.0555], ["Si", 0.8323, 0.4996, 0.0557], ["Si", 0.9988, 0.8322, 0.0555], ["Si", 0.9999, 0.3339, 0.0555], ["C", 0.1667, 0.5, 0.0694], ["C", 0.3333, 0.8333, 0.0694], ["C", 0.1667, 1.0, 0.0694], ["C", 0.3333, 0.3333, 0.0694], ["C", 0.5, 0.6667, 0.0694], ["C", 0.5, 0.1667, 0.0694], ["C", 0.6667, 0.5, 0.0694], ["C", 0.8333, 0.8333, 0.0694], ["C", 0.6667, 1.0, 0.0694], ["C", 0.8333, 0.3333, 0.0694], ["C", 0.0, 0.6667, 0.0694], ["C", 0.0, 0.1667, 0.0694], ["Si", 0.1667, 0.5, 0.1113], ["Si", 0.3333, 0.8333, 0.1113], ["Si", 0.1667, 1.0, 0.1113], ["Si", 0.3333, 0.3333, 0.1113], ["Si", 0.5, 0.6667, 0.1113], ["Si", 0.5, 0.1667, 0.1113], ["Si", 0.6667, 0.5, 0.1113], ["Si", 0.8333, 0.8333, 0.1113], ["Si", 0.6667, 1.0, 0.1113], ["Si", 0.8333, 0.3333, 0.1113], ["Si", 0.0, 0.6667, 0.1113], ["Si", 0.0, 0.1667, 0.1113], ["C", 0.1667, 0.6667, 0.1253], ["C", 0.3333, 0.0, 0.1253], ["C", 0.1667, 0.1667, 0.1253], ["C", 0.3333, 0.5, 0.1253], ["C", 0.5, 0.8333, 0.1253], ["C", 0.5, 0.3333, 0.1253], ["C", 0.6667, 0.6667, 0.1253], ["C", 0.8333, 0.0, 0.1253], ["C", 0.6667, 0.1667, 0.1253], ["C", 0.8333, 0.5, 0.1253], ["C", 0.0, 0.8333, 0.1253], ["C", 0.0, 0.3333, 0.1253], ["Si", 0.1667, 0.6667, 0.167], ["Si", 0.3333, 0.0, 0.167], ["Si", 0.1667, 0.1667, 0.167], ["Si", 0.3333, 0.5, 0.167], ["Si", 0.5, 0.8333, 0.167], ["Si", 0.5, 0.3333, 0.167], ["Si", 0.6667, 0.6667, 0.167], ["Si", 0.8333, 0.0, 0.167], ["Si", 0.6667, 0.1667, 0.167], ["Si", 0.8333, 0.5, 0.167], ["Si", 0.0, 0.8333, 0.167], ["Si", 0.0, 0.3333, 0.167], ["C", 1.0, 0.5, 0.1808], ["C", 0.1667, 0.8333, 0.1808], ["C", 0.0, 0.0, 0.1808], ["C", 0.1667, 0.3333, 0.1808], ["C", 0.3333, 0.6667, 0.1808], ["C", 0.3333, 0.1667, 0.1808], ["C", 0.5, 0.5, 0.1808], ["C", 0.6667, 0.8333, 0.1808], ["C", 0.5, 1.0, 0.1808], ["C", 0.6667, 0.3333, 0.1808], ["C", 0.8333, 0.6667, 0.1808], ["C", 0.8333, 0.1667, 0.1808], ["Si", 1.0, 0.5, 0.2226], ["Si", 0.1667, 0.8333, 0.2226], ["Si", 0.0, 0.0, 0.2226], ["Si", 0.1667, 0.3333, 0.2226], ["Si", 0.3333, 0.6667, 0.2226], ["Si", 0.3333, 0.1667, 0.2226], ["Si", 0.5, 0.5, 0.2226], ["Si", 0.6667, 0.8333, 0.2226], ["Si", 0.5, 1.0, 0.2226], ["Si", 0.6667, 0.3333, 0.2226], ["Si", 0.8333, 0.6667, 0.2226], ["Si", 0.8333, 0.1667, 0.2226], ["C", 0.1667, 0.6667, 0.2366], ["C", 0.3333, 0.0, 0.2366], ["C", 0.1667, 0.1667, 0.2366], ["C", 0.3333, 0.5, 0.2366], ["C", 0.5, 0.8333, 0.2366], ["C", 0.5, 0.3333, 0.2366], ["C", 0.6667, 0.6667, 0.2366], ["C", 0.8333, 0.0, 0.2366], ["C", 0.6667, 0.1667, 0.2366], ["C", 0.8333, 0.5, 0.2366], ["C", 0.0, 0.8333, 0.2366], ["C", 0.0, 0.3333, 0.2366], ["H", 0.1667, 0.6667, 0.2602], ["H", 0.3333, 0.0, 0.2602], ["H", 0.1667, 0.1667, 0.2602], ["H", 0.3333, 0.5, 0.2602], ["H", 0.5, 0.8333, 0.2602], ["H", 0.5, 0.3333, 0.2602], ["H", 0.6667, 0.6667, 0.2602], ["H", 0.8333, 0.0, 0.2602], ["H", 0.6667, 0.1667, 0.2602], ["H", 0.8333, 0.5, 0.2602], ["H", 0.0, 0.8333, 0.2602], ["H", 0.0, 0.3333, 0.2602], ["Al", 0.3735, 0.946, 0.7878], ["N", 0.1605, 0.3318, 0.962], ["N", 0.0944, 0.0322, 0.8069], ["N", 0.2989, 0.309, 0.9071], ["N", 0.5299, 0.3655, 0.6962], ["N", 0.0102, 0.0248, 0.645], ["N", 0.2542, 0.7359, 0.7951], ["Al", 0.1996, 0.8913, 0.7344], ["N", 0.931, 0.6068, 0.8261], ["N", 0.4903, 0.6914, 0.7672], ["Al", 0.6168, 0.7899, 0.9213], ["N", 0.6392, 0.9704, 0.9098], ["Al", 0.1118, 0.2753, 0.9003], ["Si", 0.8526, 0.7115, 0.8319], ["O", 0.07, 0.6419, 0.679], ["N", 0.8354, 0.1742, 0.6445], ["Al", 0.7545, 0.0749, 0.8763], ["O", 0.7064, 0.2374, 0.8057], ["N", 0.4645, 0.6477, 0.8929], ["O", 0.3818, 0.9597, 0.7494], ["N", 0.1728, 0.1977, 0.7], ["Al", 0.006, 0.2171, 0.7149], ["Al", 0.0089, 0.3404, 0.6568], ["Al", 0.6656, 0.3297, 0.7134], ["N", 0.6941, 0.8511, 0.6475], ["Al", 0.7103, 0.095, 0.7854], ["Al", 0.6548, 0.4909, 0.9453], ["N", 0.974, 0.4537, 0.7791], ["Al", 0.666, 0.6831, 0.7716], ["Si", 0.4325, 0.7491, 0.7954], ["Al", 0.3263, 0.8248, 0.9473], ["N", 0.1154, 0.4543, 0.9086], ["N", 0.7742, 0.7929, 0.906], ["N", 0.3187, 0.1606, 0.9613], ["N", 0.9488, 0.1165, 0.8878], ["N", 0.6078, 0.111, 0.8651], ["O", 0.4024, 0.4447, 0.8508], ["Al", 0.2952, 0.1418, 0.8935], ["Al", 0.7881, 0.6441, 0.8885], ["Al", 0.3384, 0.5031, 0.663], ["Si", 0.552, 0.3805, 0.7628], ["Al", 0.1463, 0.9876, 0.9469], ["Al", 0.5578, 0.4537, 0.8318], ["Al", 0.5151, 0.8301, 0.6644], ["N", 0.4951, 0.004, 0.9614], ["O", 0.0027, 0.9889, 0.9641], ["Si", 0.1021, 0.6233, 0.7664], ["N", 0.3256, 0.803, 0.9068], ["Al", 0.7943, 0.7563, 0.6666], ["Si", 0.2917, 0.6387, 0.8944], ["Al", 0.4614, 0.4655, 0.8899], ["Al", 0.8643, 0.5162, 0.6631], ["N", 0.1143, 0.9988, 0.747], ["Al", 0.1896, 0.1558, 0.7721], ["N", 0.1107, 0.2702, 0.751], ["N", 0.1958, 0.6285, 0.7356], ["O", 0.4672, 0.1459, 0.9085], ["N", 0.1783, 0.3442, 0.6442], ["Si", 0.1014, 0.8054, 0.6761], ["Al", 0.5316, 0.0068, 0.7241], ["Al", 0.6676, 0.1674, 0.6592], ["Al", 0.8535, 0.0258, 0.6608], ["O", 0.6558, 0.8528, 0.9612], ["N", 0.019, 0.7239, 0.7552], ["N", 0.1724, 0.8615, 0.6422], ["O", 0.9767, 0.4705, 0.6391], ["N", 0.9914, 0.6557, 0.8994], ["Al", 0.9985, 0.6588, 0.944], ["N", 0.0098, 0.3599, 0.6953], ["Al", 0.3856, 0.6677, 0.7299], ["N", 0.4972, 0.491, 0.9602], ["O", 0.2669, 0.1479, 0.8567], ["Si", 0.2715, 0.3246, 0.7279], ["Al", 0.8992, 0.9886, 0.8174], ["N", 0.1771, 0.5829, 0.8604], ["Al", 0.1807, 0.1779, 0.6594], ["O", 0.8841, 0.1261, 0.7963], ["N", 0.7587, 0.9304, 0.8518], ["Al", 0.2812, 0.5026, 0.8369], ["Al", 0.9753, 0.8645, 0.7721], ["Al", 0.3206, 0.3366, 0.9481], ["O", 0.6396, 0.3257, 0.9626], ["N", 0.6783, 0.3361, 0.645], ["N", 0.2003, 0.8708, 0.8503], ["N", 0.505, 0.9965, 0.6464], ["O", 0.6246, 0.1554, 0.6981], ["O", 0.826, 0.639, 0.961], ["Al", 0.4841, 0.9818, 0.8938], ["Al", 0.0369, 0.5259, 0.7094], ["O", 0.6161, 0.2785, 0.7505], ["Al", 0.1361, 0.6963, 0.8311], ["N", 0.3656, 0.6694, 0.6468], ["O", 0.8004, 0.8267, 0.747], ["O", 0.4466, 0.6869, 0.8285], ["N", 0.1583, 0.827, 0.9611], ["Al", 0.0146, 0.3605, 0.9491], ["N", 0.8752, 0.0294, 0.7021], ["N", 0.9466, 0.8344, 0.8623], ["Si", 0.8762, 0.9297, 0.8812], ["O", 0.3368, 0.6847, 0.9642], ["O", 0.5753, 0.3218, 0.8507], ["N", 0.8319, 0.6457, 0.6429], ["O", 0.172, 0.3867, 0.8112], ["N", 0.2499, 0.9326, 0.6959], ["O", 0.6842, 0.0385, 0.7482], ["N", 0.3748, 0.5006, 0.7086], ["Al", 0.7179, 0.9103, 0.7252], ["N", 0.6433, 0.5456, 0.7425], ["O", 0.6593, 0.6735, 0.6935], ["O", 0.8501, 0.3713, 0.8823], ["Si", 0.2264, 0.0302, 0.8307], ["N", 0.6871, 0.6238, 0.8508], ["N", 0.3464, 0.1743, 0.6449], ["N", 0.9547, 0.8081, 0.6941], ["O", 0.5347, 0.9348, 0.7987], ["Al", 0.0411, 0.3236, 0.7837], ["Si", 0.5523, 0.5211, 0.7093], ["Al", 0.6548, 0.3044, 0.8833], ["N", 0.8228, 0.7943, 0.8014], ["Al", 0.5544, 0.1679, 0.8307], ["Al", 0.0391, 0.9971, 0.7097], ["Al", 0.5147, 0.3411, 0.6574], ["O", 0.4825, 0.4813, 0.6428], ["N", 0.9956, 0.5087, 0.9621], ["Al", 0.4836, 0.1624, 0.9484], ["Al", 0.8163, 0.4422, 0.8002], ["Si", 0.0141, 0.5068, 0.8858], ["N", 0.8405, 0.1896, 0.9606], ["Si", 0.0929, 0.8388, 0.8813], ["Al", 0.5995, 0.7384, 0.8558], ["N", 0.6343, 0.4587, 0.7959], ["N", 0.3807, 0.0838, 0.8105], ["N", 0.8396, 0.4922, 0.7057], ["N", 0.1503, 0.9709, 0.9073], ["Al", 0.8552, 0.6569, 0.7243], ["N", 0.3684, 0.3051, 0.757], ["Al", 0.3378, 0.0022, 0.6597], ["N", 0.5249, 0.8412, 0.7073], ["N", 0.6393, 0.4626, 0.9044], ["Al", 0.682, 0.0311, 0.9477]]}, "definitions": "The barrier for holes is the channel's valence edge less the insulator's, and that for electrons is the insulator's conduction edge less the channel's. By our own rule, the glass's valence edge passes over one filled level for every 20 anions, which in oxides usually puts it 0.2 to 0.7 eV under the highest, and with nitrogen can put it further. Its conduction edge passes over up to as many empty levels that are spread over fewer than ten atoms.", "run_times": ["r²SCAN and HSE06 on the channel's crystal (8 atoms): 8 s on 16 vCPUs (Intel Xeon).", "melt, quench and vibrations of the glass with PET-MAD, 6 runs (131 atoms): 1,709 to 1,812 s each on 4 vCPUs (Intel Xeon).", "r²SCAN relaxation of the glass in the DFT code, 6 runs (131 atoms): 104 to 210 s each on 16 vCPUs (AMD EPYC, Intel Xeon).", "levels of the glass in the DFT code, once with HSE06 and twice with dielectric-dependent PBE0, 6 runs (131 atoms): 132 to 283 s each on 16 vCPUs (AMD EPYC).", "melt and quench of the insulator on the channel with PET-MAD, 10 runs (308 atoms): 1,050 to 4,921 s each on 16 vCPUs (AMD EPYC, Intel Xeon).", "r²SCAN relaxation of the stack in the DFT code, 10 runs (404 atoms): 134 to 427 s each on 16 vCPUs (AMD EPYC, Intel Xeon)."]}